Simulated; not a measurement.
{"formula": "CaAu3In2", "space_group": "P6/mmm", "property": "Mössbauer parameters", "of": {"nucleus": "197Au"}, "method": {"name": "r²SCAN", "program": "dft", "known_error": "Those of linear gold(I) were 11 to 38% too small, and those of square-planar gold(III) up to 1.9 mm/s off, most of all where the measured one is near zero."}, "notes": ["Spin–orbit coupling is left out, which can move the gradients at and beside Au and In. In our tests it moved some heavy elements' by next to nothing, and Bi's in Bi₂Se₃ by over half."], "structure": {"cell": {"a": 5.876, "c": 4.489}, "sites": [["Ca", "1a", 0, 0, 0], ["Au", "3g", 0.5, 0, 0.5], ["In", "2c", "1/3", "2/3", 0]], "relaxed_in": "r²SCAN", "starting_structure": "a guess, made by putting other elements into a known structure and scaling its cell"}, "values": {"sites": {"Au": {"isomer_shift_mm_per_s": null, "quadrupole_splitting_mm_per_s": 0.67, "Vzz_1e21_V_per_m2": 5.95, "asymmetry": 0.64, "Vzz_axis": "at right angles to c"}}}, "ground_state": {"method": "r²SCAN", "program": "dft", "energy_above_hull_meV_per_atom": 154, "magnetic_order": "none"}, "notes_on_the_results": {"notes": ["The parameters are for atoms at rest. Velocities are for the γ ray of 77.3 keV. The splitting has the sign of eQVzz, for the ground level's tabulated quadrupole moment Q of +547 mb (Stone, IAEA, INDC(NDS)-0833, 2021).", "At Au the isomer shift comes out as +1.39 mm/s.", "By Löwdin's projections in the DFT code, Au's d orbitals hold 9.69 electrons, and dxy + dx²−y² − (dxz + dyz)/2 − dz² is −0.07, with z along the axis of Vzz. These counts move charge from anions to cations, so they compare only between sites with like neighbours, and to about 0.03 electron. A positive imbalance makes Vzz more positive, but uneven p orbitals, which aren't counted, often outweigh it.", "The isomer shift is against a source in Pt, from the density at the nucleus by a straight line that is fitted to the measured shifts of 12 sites. It misses those by nearly a fifth of their range, so the shift isn't given as a value."]}, "run_times": {"this_property": ["r²SCAN single point with electric field gradients (6 atoms, 3,528 k-points): 79 s on 4 vCPUs (Intel Xeon).", "r²SCAN single point with electric field gradients on a coarser k-mesh as a check (6 atoms, 1,694 k-points): 20 s on 4 vCPUs (Intel Xeon).", "r²SCAN single point (6 atoms, 891 k-points): 17 s on 4 vCPUs (AMD EPYC).", "Together these used 7.7 vCPU-minutes."]}}